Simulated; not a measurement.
{"material": "Fm-3m Ca(110) on Pm-3m CoAl(110)", "family": "joints between two conductors", "design": {"substrate": "CoAl", "film": "Ca", "fit": 1}, "method": "One abrupt interface between two stoichiometric slabs in vacuum, at 0 K, with the film strained to the substrate. Each crystal was relaxed beforehand in r²SCAN+rVV10 in VASP. The learned potential PET-MAD ranked its faces and endings, and with D3 chose the arrangement, and but for a ferromagnet set the film's thinning and inner displacements and each slab's far face, which DFT holds as they are. r²SCAN+rVV10 in our DFT code (PAW, 480 eV, dipole correction) relaxed up to 6 Å on each side of the interface, and the same atoms of each slab alone, for up to three pairs of endings. The values are those of the pair with the highest work of separation less what its two cuts cost in the potential.", "check_against_measurements": {"summary": "The works were compared with published values for 30 pairs. The 6 pairs of solid elements, whose values rest on estimated surface energies, were 0.27 J/m² off (root mean square), but the 24 of a metal on a carbide, nitride or boride, mostly measured as liquid drops and then raised by 28% (the median by which the solid metals' calculated surface energies exceed their liquids' measured surface tensions), were 1.3 J/m² too high on average, and their differences hardly beat predicting none (1.15 against 1.26 J/m²). The work functions of 41 faces, nearly all of elements, were 0.31 eV off, and 0.11 eV too low on average. Works between other compounds, and the distance, are unchecked. About a fifth of the library was added after this comparison: most of its magnets, ordered alloys and semimetals, every crystal of over 24 atoms, and those with Pr, Nd or a noble gas.", "properties": {"work of separation": {"bar": "missed, with an error in a change of 1.18 J/m², against a bar of 0.45 and 1.44 for predicting no change", "least_change_taken_as_resolved": "1.45 J/m²"}, "contact potential": {"bar": "missed, with an error in a change of 0.41 eV, against a bar of 0.30 and 0.82 for predicting no change", "least_change_taken_as_resolved": "0.45 eV"}}}, "warnings": ["Nothing tests whether the two crystals would react, or whether this interface could be grown. Other faces, endings or oxygen contents can give very different values."], "caution": "Some of these results are doubtful; see the notes after them.", "substrate": {"formula": "CoAl", "space_group": "Pm-3m", "lattice_lengths_A": [2.817, 2.817, 2.817], "face": "(110)", "cells_in_the_ending": 1, "outer_planes_before_relaxing": "CoAl, CoAl at 2.0 Å", "bare_work_function_eV": 5.0}, "film": {"formula": "Ca", "space_group": "Fm-3m", "lattice_lengths_A": [5.555, 5.555, 5.555], "face": "(110)", "cells_in_the_ending": 1, "outer_planes_before_relaxing": "Ca, Ca at 2.0 Å", "bare_work_function_eV": 2.9}, "fit": "1 cell of Ca(110) on 2 of CoAl(110), with [1-10] along [1-10], in 22.4 Å² and 30 atoms; the film is strained by +1.4% and +1.4% in the plane and −0.4% along its normal", "values": {"work_of_separation_J_per_m2": 2.09, "shortest_distance_across_A": 2.47, "contact_potential_eV": -2.1}, "standard_errors": {}, "definitions": {"work_of_separation_J_per_m2": "The energy to part the interface into two relaxed slabs, with the film still strained.", "shortest_distance_across_A": "The shortest distance between an atom of the substrate and one of the film.", "contact_potential_eV": "The film's work function less the substrate's, on the bare faces that join."}, "search": ["the learned potential PET-MAD, with D3's dispersion, relaxed 32 placings, and has a work of separation of 2.11 J/m² for this one", "CoAl ends, before relaxing and in one cell of its face, in CoAl, CoAl at 2.0 Å"], "other_endings": [], "bonding": "shortest distance across 2.47 Å (Ca–Co, the film's atom first); contacts within 1.17 times their covalent radii and 0.7 Å of both atoms' shortest: Ca–Co 8.9 per nm² at 2.47–3.43 Å, Ca–Al 8.9 per nm² at 3.17–3.31 Å", "structure": {"cell_A": [[0.0, 3.983, 0.0], [-5.633, 0.0, 0.0], [0.0, 0.0, 34.56]], "symbols": "Co Al Co Al Co Al Co Al Co Al Co Al Co Al Co Al Co Al Co Al Co Al Co Al Ca Ca Ca Ca Ca Ca", "substrate_atoms": 24, "positions_from_the_learned_potential_A": [[-2.82, 1.99, 6.87], [-1.41, 0.0, 6.71], [-2.82, 3.98, 8.81], [-1.41, 1.99, 8.76], [-2.82, 1.99, 10.77], [-1.41, 3.98, 10.76], [-2.82, 3.98, 12.74], [-1.4, 1.99, 12.74], [-2.82, 1.99, 14.7], [-1.43, 0.0, 14.73], [-2.82, 0.0, 16.81], [-1.4, 1.99, 16.75], [-5.63, 1.99, 6.87], [-4.22, 0.0, 6.71], [-5.63, 3.98, 8.81], [-4.22, 1.99, 8.76], [-5.63, 1.99, 10.77], [-4.23, 3.98, 10.76], [-5.63, 0.0, 12.74], [-4.23, 1.99, 12.74], [-5.63, 1.99, 14.71], [-4.2, 0.0, 14.74], [-0.01, 0.0, 16.58], [-4.21, 1.99, 16.75], [-2.63, 0.17, 27.85], [-5.45, 2.16, 25.98], [-2.63, 0.18, 24.05], [-5.45, 2.19, 22.3], [-2.64, 1.87, 19.69], [-5.44, 3.94, 19.03]], "relaxed_positions_A": [[-2.82, 1.99, 6.87], [-1.41, 0.0, 6.71], [-2.82, 3.98, 8.81], [-1.41, 1.99, 8.76], [-2.82, 1.99, 10.77], [-1.41, 3.98, 10.76], [-2.82, 3.98, 12.75], [-1.41, 1.99, 12.75], [-2.82, 1.99, 14.73], [-1.44, -0.0, 14.75], [-2.81, 0.0, 16.82], [-1.4, 1.99, 16.76], [-5.63, 1.99, 6.87], [-4.22, 0.0, 6.71], [-5.63, 3.98, 8.81], [-4.22, 1.99, 8.76], [-5.63, 1.99, 10.77], [-4.23, 3.98, 10.76], [-5.63, 0.0, 12.76], [-4.23, 1.99, 12.75], [-5.63, 1.99, 14.72], [-4.2, -0.0, 14.76], [-0.02, 0.0, 16.6], [-4.21, 1.99, 16.76], [-2.64, 0.17, 27.87], [-5.46, 2.16, 26.01], [-2.64, 0.17, 24.07], [-5.46, 2.17, 22.31], [-2.64, 1.89, 19.68], [-5.44, 3.95, 19.07]], "largest_force_eV_per_A": 0.026}, "notes_on_the_results": {"warnings": ["The interface has rearranged, moving an atom of Ca in Ca by 2.0 Å. The work includes that, and another search could end elsewhere."]}, "run_times": ["structure search with the learned potential PET-MAD and D3 (30 atoms): 59 s on 16 vCPUs (AMD EPYC).", "r²SCAN+rVV10 relaxation of a slab in our DFT code, 2 runs (24 to 30 atoms): 29 to 68 s each on 16 vCPUs (AMD EPYC, Intel Xeon).", "r²SCAN+rVV10 single point of a slab in our DFT code, 2 runs (24 to 30 atoms): 20 to 45 s each on 16 vCPUs (AMD EPYC, Intel Xeon).", "r²SCAN+rVV10 relaxation of a slab in our DFT code (6 atoms): 16 s on 16 vCPUs (AMD EPYC).", "r²SCAN+rVV10 single point of a slab in our DFT code (6 atoms): 18 s on 16 vCPUs (AMD EPYC)."]}